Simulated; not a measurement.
{"material": "amorphous B₀.₇Nb₀.₃O₁.₈ on 4H-SiC", "family": "amorphous insulators on GaN and silicon carbide", "design": {"channel": "4H-SiC", "host": "B", "guest": "Nb", "share": 0.3, "nitrogen": 0}, "what": "one periodic stack of amorphous B₀.₇Nb₀.₃O₁.₈ and 4H-SiC(0001), with two interfaces", "formula": "Nb12B28C120H24O84Si120", "method": "Quenched from the melt with the learned potential PET-MAD, and partly relaxed in r²SCAN with the channel's inner planes held. The barriers use this stack's line-up, HSE06 edges for the channel, and dielectric-dependent PBE0 edges for the vibrating glass. The channel is two mirrored halves, whose backs are capped with hydrogen and face each other across a gap.", "check_against_measurements": {"summary": "Barriers for holes were compared with 18 photoemission values from three groups, mostly of simple oxides on GaN. A change of insulator within one group's values was 0.63 eV off, against 1.03 eV for predicting no change, but among the metal oxides alone it was hardly better than predicting no change. Barriers for electrons failed the same check (1.6 eV off, no better than no change), and oxynitrides, the interface's own dipole and the other properties are unchecked.", "properties": {"barrier for holes": {"bar": "missed, with an error in a change of 0.63 eV, where 0.5 was allowed and predicting no change gives 1.03", "least_change_taken_as_resolved": "0.65 eV"}}, "failed": {"barrier for electrons": "an error in a change of 1.63 eV, against a bar of 0.50 and 1.60 for predicting no change"}}, "known_limit": "Against 12 measured cases on GaN and SiC, ten of this method's conduction edges were within about 0.8 eV, as often high as low. MgO's was about 3 eV too low, and that of an oxide of Al and Ti 1.5 eV too high. So a change in the barrier for electrons between insulators was no better than predicting none.", "caveats": ["By our own rule, a cell is partly crystallised if its cations' strongest Bragg peak is over half a perfect crystal's. Glassy ones have 0.15 to 0.4 of it, and some lie between.", "The hybrid's gaps of these glasses can miss those of real films by about 2 eV either way. Silica's is 9.9 eV against a measured 8.9 (Afanas'ev and Stesmans, 2000), and MgO's barriers on GaN are 2.3 eV for holes and 0.1 for electrons, against a measured 1.2 and 2.8 (Supardan and colleagues, 2019)."], "quench_ps": 13.8, "partly_crystallised": false, "strongest_bragg_peak_of_the_cations": 0.166, "barriers_ev": {"electrons": 0.59, "holes": 3.102}, "r2scan_gap_at_one_k_point_ev": 1.523, "largest_force_left_ev_angstrom": 0.066, "structure_from_learned_potential": {"lattice_angstrom": [[9.228, 5.328, 0.0], [-9.228, 5.328, 0.0], [0.0, 0.0, 47.917]], "sites_fractional": [["Si", 0.9995, 0.5082, 0.5709], ["Si", 0.1692, 0.8395, 0.5737], ["Si", 0.9993, 0.003, 0.5722], ["Si", 0.1727, 0.3385, 0.5722], ["Si", 0.3343, 0.6684, 0.5686], ["Si", 0.3325, 0.1644, 0.5725], ["Si", 0.4958, 0.4972, 0.5708], ["Si", 0.6648, 0.8299, 0.571], ["Si", 0.4955, 0.9901, 0.571], ["Si", 0.6694, 0.3286, 0.572], ["Si", 0.8333, 0.6647, 0.5703], ["Si", 0.8289, 0.1666, 0.5719], ["C", 0.1671, 0.6716, 0.5585], ["C", 0.334, 0.9999, 0.5587], ["C", 0.1672, 0.1686, 0.5592], ["C", 0.3332, 0.5011, 0.5571], ["C", 0.5021, 0.8316, 0.5567], ["C", 0.5017, 0.3315, 0.5598], ["C", 0.6659, 0.664, 0.5587], ["C", 0.832, 0.0009, 0.5593], ["C", 0.662, 0.1609, 0.5585], ["C", 0.8304, 0.4973, 0.5574], ["C", 0.0006, 0.8356, 0.5594], ["C", 0.0009, 0.3362, 0.5607], ["Si", 0.1663, 0.6681, 0.5192], ["Si", 0.3332, 0.9999, 0.5195], ["Si", 0.1668, 0.167, 0.5197], ["Si", 0.3331, 0.4999, 0.5186], ["Si", 0.5008, 0.8334, 0.5183], ["Si", 0.5005, 0.3326, 0.5198], ["Si", 0.6663, 0.666, 0.5192], ["Si", 0.8331, 0.0004, 0.5196], ["Si", 0.6653, 0.1654, 0.5193], ["Si", 0.8325, 0.4992, 0.5188], ["Si", 0.0008, 0.8342, 0.5197], ["Si", 0.0004, 0.334, 0.52], ["C", 0.1667, 0.5, 0.5063], ["C", 0.3333, 0.8333, 0.5063], ["C", 0.1667, 1.0, 0.5063], ["C", 0.3333, 0.3333, 0.5063], ["C", 0.5, 0.6667, 0.5063], ["C", 0.5, 0.1667, 0.5063], ["C", 0.6667, 0.5, 0.5063], ["C", 0.8333, 0.8333, 0.5063], ["C", 0.6667, 1.0, 0.5063], ["C", 0.8333, 0.3333, 0.5063], ["C", 0.0, 0.6667, 0.5063], ["C", 0.0, 0.1667, 0.5063], ["Si", 0.1667, 0.5, 0.4668], ["Si", 0.3333, 0.8333, 0.4668], ["Si", 0.1667, 1.0, 0.4668], ["Si", 0.3333, 0.3333, 0.4668], ["Si", 0.5, 0.6667, 0.4668], ["Si", 0.5, 0.1667, 0.4668], ["Si", 0.6667, 0.5, 0.4668], ["Si", 0.8333, 0.8333, 0.4668], ["Si", 0.6667, 1.0, 0.4668], ["Si", 0.8333, 0.3333, 0.4668], ["Si", 0.0, 0.6667, 0.4668], ["Si", 0.0, 0.1667, 0.4668], ["C", 0.1667, 0.6667, 0.4537], ["C", 0.3333, 0.0, 0.4537], ["C", 0.1667, 0.1667, 0.4537], ["C", 0.3333, 0.5, 0.4537], ["C", 0.5, 0.8333, 0.4537], ["C", 0.5, 0.3333, 0.4537], ["C", 0.6667, 0.6667, 0.4537], ["C", 0.8333, 0.0, 0.4537], ["C", 0.6667, 0.1667, 0.4537], ["C", 0.8333, 0.5, 0.4537], ["C", 0.0, 0.8333, 0.4537], ["C", 0.0, 0.3333, 0.4537], ["Si", 0.1667, 0.6667, 0.4143], ["Si", 0.3333, 0.0, 0.4143], ["Si", 0.1667, 0.1667, 0.4143], ["Si", 0.3333, 0.5, 0.4143], ["Si", 0.5, 0.8333, 0.4143], ["Si", 0.5, 0.3333, 0.4143], ["Si", 0.6667, 0.6667, 0.4143], ["Si", 0.8333, 0.0, 0.4143], ["Si", 0.6667, 0.1667, 0.4143], ["Si", 0.8333, 0.5, 0.4143], ["Si", 0.0, 0.8333, 0.4143], ["Si", 0.0, 0.3333, 0.4143], ["C", 1.0, 0.5, 0.4012], ["C", 0.1667, 0.8333, 0.4012], ["C", 0.0, 0.0, 0.4012], ["C", 0.1667, 0.3333, 0.4012], ["C", 0.3333, 0.6667, 0.4012], ["C", 0.3333, 0.1667, 0.4012], ["C", 0.5, 0.5, 0.4012], ["C", 0.6667, 0.8333, 0.4012], ["C", 0.5, 1.0, 0.4012], ["C", 0.6667, 0.3333, 0.4012], ["C", 0.8333, 0.6667, 0.4012], ["C", 0.8333, 0.1667, 0.4012], ["Si", 1.0, 0.5, 0.3617], ["Si", 0.1667, 0.8333, 0.3617], ["Si", 0.0, 0.0, 0.3617], ["Si", 0.1667, 0.3333, 0.3617], ["Si", 0.3333, 0.6667, 0.3617], ["Si", 0.3333, 0.1667, 0.3617], ["Si", 0.5, 0.5, 0.3617], ["Si", 0.6667, 0.8333, 0.3617], ["Si", 0.5, 1.0, 0.3617], ["Si", 0.6667, 0.3333, 0.3617], ["Si", 0.8333, 0.6667, 0.3617], ["Si", 0.8333, 0.1667, 0.3617], ["C", 0.1667, 0.6667, 0.3486], ["C", 0.3333, 0.0, 0.3486], ["C", 0.1667, 0.1667, 0.3486], ["C", 0.3333, 0.5, 0.3486], ["C", 0.5, 0.8333, 0.3486], ["C", 0.5, 0.3333, 0.3486], ["C", 0.6667, 0.6667, 0.3486], ["C", 0.8333, 0.0, 0.3486], ["C", 0.6667, 0.1667, 0.3486], ["C", 0.8333, 0.5, 0.3486], ["C", 0.0, 0.8333, 0.3486], ["C", 0.0, 0.3333, 0.3486], ["H", 0.1667, 0.6667, 0.3262], ["H", 0.3333, 0.0, 0.3262], ["H", 0.1667, 0.1667, 0.3262], ["H", 0.3333, 0.5, 0.3262], ["H", 0.5, 0.8333, 0.3262], ["H", 0.5, 0.3333, 0.3262], ["H", 0.6667, 0.6667, 0.3262], ["H", 0.8333, 0.0, 0.3262], ["H", 0.6667, 0.1667, 0.3262], ["H", 0.8333, 0.5, 0.3262], ["H", 0.0, 0.8333, 0.3262], ["H", 0.0, 0.3333, 0.3262], ["Si", 0.9988, 0.5054, 0.9997], ["Si", 0.167, 0.8355, 0.0001], ["Si", 0.0006, 0.0017, 0.9997], ["Si", 0.1669, 0.3297, 0.9977], ["Si", 0.3302, 0.6703, 0.9998], ["Si", 0.3372, 0.1714, 0.0012], ["Si", 0.4991, 0.5051, 0.9995], ["Si", 0.6656, 0.8323, 0.9999], ["Si", 0.5062, 0.0064, 0.9995], ["Si", 0.6703, 0.3423, 0.9995], ["Si", 0.8312, 0.6696, 0.0003], ["Si", 0.8265, 0.1667, 0.998], ["C", 0.1654, 0.6688, 0.0135], ["C", 0.3366, 0.0024, 0.0125], ["C", 0.1671, 0.1667, 0.0135], ["C", 0.3297, 0.5009, 0.012], ["C", 0.5002, 0.836, 0.0125], ["C", 0.5017, 0.339, 0.0128], ["C", 0.6653, 0.6684, 0.0137], ["C", 0.8326, 0.002, 0.0117], ["C", 0.6674, 0.1725, 0.0132], ["C", 0.8346, 0.505, 0.014], ["C", 1.0, 0.8358, 0.0129], ["C", 0.9987, 0.3336, 0.0103], ["Si", 0.1662, 0.6668, 0.0526], ["Si", 0.3341, 0.0003, 0.0523], ["Si", 0.1666, 0.1667, 0.0525], ["Si", 0.3323, 0.4998, 0.0519], ["Si", 0.5001, 0.8337, 0.0523], ["Si", 0.5006, 0.3347, 0.0523], ["Si", 0.6663, 0.6668, 0.0527], ["Si", 0.8332, 0.0006, 0.0519], ["Si", 0.6671, 0.1679, 0.0524], ["Si", 0.8335, 0.5008, 0.0527], ["Si", 0.9999, 0.8337, 0.0524], ["Si", 0.9996, 0.3331, 0.0513], ["C", 0.1667, 0.5, 0.0656], ["C", 0.3333, 0.8333, 0.0656], ["C", 0.1667, 1.0, 0.0656], ["C", 0.3333, 0.3333, 0.0656], ["C", 0.5, 0.6667, 0.0656], ["C", 0.5, 0.1667, 0.0656], ["C", 0.6667, 0.5, 0.0656], ["C", 0.8333, 0.8333, 0.0656], ["C", 0.6667, 1.0, 0.0656], ["C", 0.8333, 0.3333, 0.0656], ["C", 0.0, 0.6667, 0.0656], ["C", 0.0, 0.1667, 0.0656], ["Si", 0.1667, 0.5, 0.1051], ["Si", 0.3333, 0.8333, 0.1051], ["Si", 0.1667, 1.0, 0.1051], ["Si", 0.3333, 0.3333, 0.1051], ["Si", 0.5, 0.6667, 0.1051], ["Si", 0.5, 0.1667, 0.1051], ["Si", 0.6667, 0.5, 0.1051], ["Si", 0.8333, 0.8333, 0.1051], ["Si", 0.6667, 1.0, 0.1051], ["Si", 0.8333, 0.3333, 0.1051], ["Si", 0.0, 0.6667, 0.1051], ["Si", 0.0, 0.1667, 0.1051], ["C", 0.1667, 0.6667, 0.1183], ["C", 0.3333, 0.0, 0.1183], ["C", 0.1667, 0.1667, 0.1183], ["C", 0.3333, 0.5, 0.1183], ["C", 0.5, 0.8333, 0.1183], ["C", 0.5, 0.3333, 0.1183], ["C", 0.6667, 0.6667, 0.1183], ["C", 0.8333, 0.0, 0.1183], ["C", 0.6667, 0.1667, 0.1183], ["C", 0.8333, 0.5, 0.1183], ["C", 0.0, 0.8333, 0.1183], ["C", 0.0, 0.3333, 0.1183], ["Si", 0.1667, 0.6667, 0.1576], ["Si", 0.3333, 0.0, 0.1576], ["Si", 0.1667, 0.1667, 0.1576], ["Si", 0.3333, 0.5, 0.1576], ["Si", 0.5, 0.8333, 0.1576], ["Si", 0.5, 0.3333, 0.1576], ["Si", 0.6667, 0.6667, 0.1576], ["Si", 0.8333, 0.0, 0.1576], ["Si", 0.6667, 0.1667, 0.1576], ["Si", 0.8333, 0.5, 0.1576], ["Si", 0.0, 0.8333, 0.1576], ["Si", 0.0, 0.3333, 0.1576], ["C", 1.0, 0.5, 0.1707], ["C", 0.1667, 0.8333, 0.1707], ["C", 0.0, 0.0, 0.1707], ["C", 0.1667, 0.3333, 0.1707], ["C", 0.3333, 0.6667, 0.1707], ["C", 0.3333, 0.1667, 0.1707], ["C", 0.5, 0.5, 0.1707], ["C", 0.6667, 0.8333, 0.1707], ["C", 0.5, 1.0, 0.1707], ["C", 0.6667, 0.3333, 0.1707], ["C", 0.8333, 0.6667, 0.1707], ["C", 0.8333, 0.1667, 0.1707], ["Si", 1.0, 0.5, 0.2102], ["Si", 0.1667, 0.8333, 0.2102], ["Si", 0.0, 0.0, 0.2102], ["Si", 0.1667, 0.3333, 0.2102], ["Si", 0.3333, 0.6667, 0.2102], ["Si", 0.3333, 0.1667, 0.2102], ["Si", 0.5, 0.5, 0.2102], ["Si", 0.6667, 0.8333, 0.2102], ["Si", 0.5, 1.0, 0.2102], ["Si", 0.6667, 0.3333, 0.2102], ["Si", 0.8333, 0.6667, 0.2102], ["Si", 0.8333, 0.1667, 0.2102], ["C", 0.1667, 0.6667, 0.2233], ["C", 0.3333, 0.0, 0.2233], ["C", 0.1667, 0.1667, 0.2233], ["C", 0.3333, 0.5, 0.2233], ["C", 0.5, 0.8333, 0.2233], ["C", 0.5, 0.3333, 0.2233], ["C", 0.6667, 0.6667, 0.2233], ["C", 0.8333, 0.0, 0.2233], ["C", 0.6667, 0.1667, 0.2233], ["C", 0.8333, 0.5, 0.2233], ["C", 0.0, 0.8333, 0.2233], ["C", 0.0, 0.3333, 0.2233], ["H", 0.1667, 0.6667, 0.2457], ["H", 0.3333, 0.0, 0.2457], ["H", 0.1667, 0.1667, 0.2457], ["H", 0.3333, 0.5, 0.2457], ["H", 0.5, 0.8333, 0.2457], ["H", 0.5, 0.3333, 0.2457], ["H", 0.6667, 0.6667, 0.2457], ["H", 0.8333, 0.0, 0.2457], ["H", 0.6667, 0.1667, 0.2457], ["H", 0.8333, 0.5, 0.2457], ["H", 0.0, 0.8333, 0.2457], ["H", 0.0, 0.3333, 0.2457], ["B", 0.6928, 0.7887, 0.6303], ["Nb", 0.2233, 0.7019, 0.6696], ["O", 0.3059, 0.6798, 0.7027], ["O", 0.4714, 0.6058, 0.6872], ["B", 0.6485, 0.2761, 0.7648], ["B", 0.3893, 0.6155, 0.7077], ["O", 0.8782, 0.5015, 0.7089], ["O", 0.6598, 0.8195, 0.9655], ["O", 0.9976, 0.0166, 0.606], ["O", 0.3429, 0.6839, 0.6026], ["Nb", 0.1807, 0.1355, 0.9442], ["O", 0.993, 0.1276, 0.6488], ["O", 0.1684, 0.8384, 0.9665], ["O", 0.5689, 0.4937, 0.7349], ["O", 0.066, 0.5152, 0.662], ["O", 0.1951, 0.232, 0.91], ["O", 0.8832, 0.5603, 0.6455], ["O", 0.1168, 0.6295, 0.7939], ["O", 0.1716, 0.3006, 0.9643], ["Nb", 0.774, 0.5792, 0.7321], ["O", 0.5013, 0.2394, 0.8266], ["O", 0.3904, 0.5688, 0.7338], ["O", 0.8136, 0.1757, 0.606], ["O", 0.6005, 0.673, 0.6455], ["B", 0.2366, 0.055, 0.7966], ["O", 0.385, 0.7915, 0.6453], ["O", 0.8381, 0.654, 0.6045], ["Nb", 0.7802, 0.8954, 0.7748], ["B", 0.8071, 0.8471, 0.8866], ["B", 0.538, 0.4106, 0.9105], ["B", 0.4831, 0.2458, 0.7991], ["O", 0.4284, 0.4457, 0.9055], ["O", 0.316, 0.0457, 0.8539], ["B", 0.1943, 0.5713, 0.8063], ["O", 0.5332, 0.2876, 0.903], ["B", 0.1953, 0.0512, 0.8462], ["O", 0.8665, 0.9903, 0.8791], ["B", 0.471, 0.5219, 0.7482], ["O", 0.822, 0.6685, 0.9663], ["O", 0.6557, 0.5271, 0.9228], ["O", 0.1994, 0.1196, 0.663], ["O", 0.8197, 0.705, 0.6996], ["O", 0.651, 0.1015, 0.9219], ["Nb", 0.5924, 0.6753, 0.9372], ["Nb", 0.2685, 0.0238, 0.6387], ["O", 0.4408, 0.7057, 0.9244], ["O", 0.0446, 0.5584, 0.8677], ["O", 0.7646, 0.0588, 0.7878], ["O", 0.9689, 0.7014, 0.8321], ["B", 0.7794, 0.2693, 0.6197], ["O", 0.202, 0.9811, 0.9271], ["O", 0.8342, 0.9392, 0.6997], ["O", 0.3227, 0.1535, 0.6061], ["O", 0.1719, 0.9178, 0.7856], ["O", 0.698, 0.3204, 0.6059], ["B", 0.8056, 0.8133, 0.7117], ["B", 0.0925, 0.15, 0.6692], ["O", 0.0776, 0.1968, 0.695], ["B", 0.2808, 0.3715, 0.9006], ["O", 0.037, 0.1992, 0.8536], ["O", 0.5865, 0.7613, 0.7856], ["O", 0.3412, 0.1783, 0.9665], ["B", 0.3407, 0.4444, 0.6187], ["B", 0.4582, 0.1372, 0.8477], ["O", 0.8218, 0.383, 0.9182], ["O", 0.3602, 0.1588, 0.7841], ["O", 0.6127, 0.1359, 0.7658], ["B", 0.4547, 0.6349, 0.7883], ["O", 0.733, 0.3615, 0.7426], ["B", 0.4748, 0.5888, 0.659], ["O", 0.1718, 0.8366, 0.6667], ["B", 0.8434, 0.3789, 0.7236], ["B", 0.3489, 0.7356, 0.9397], ["O", 0.9868, 0.5392, 0.6042], ["B", 0.9266, 0.4613, 0.6524], ["Nb", 0.9176, 0.1169, 0.721], ["O", 0.7127, 0.0126, 0.7406], ["O", 0.1785, 0.0838, 0.8192], ["Nb", 0.8454, 0.5256, 0.9426], ["O", 0.8425, 0.3188, 0.6452], ["O", 0.8903, 0.8441, 0.7941], ["O", 0.5005, 0.5256, 0.9657], ["O", 0.2192, 0.4353, 0.8856], ["O", 0.7479, 0.4472, 0.8691], ["O", 0.8979, 0.2907, 0.7215], ["O", 0.0118, 0.0089, 0.9649], ["B", 0.9954, 0.069, 0.8655], ["O", 0.6525, 0.8157, 0.6046], ["O", 0.4772, 0.9472, 0.6047], ["Nb", 0.0573, 0.3884, 0.8615], ["O", 0.2067, 0.3657, 0.606], ["O", 0.451, 0.5138, 0.7764], ["O", 0.7228, 0.801, 0.91], ["O", 0.4391, 0.0818, 0.6501], ["O", 0.3199, 0.6821, 0.9662], ["O", 0.181, 0.8592, 0.6076], ["Nb", 0.6869, 0.2377, 0.8926], ["B", 0.902, 0.5875, 0.6179], ["O", 0.6872, 0.3632, 0.966], ["O", 0.8226, 0.7506, 0.8708], ["O", 0.991, 0.5236, 0.9657], ["O", 0.8921, 0.6376, 0.7631], ["O", 0.0882, 0.014, 0.8648], ["O", 0.3392, 0.636, 0.7993], ["O", 0.823, 0.8854, 0.641], ["O", 0.2918, 0.8125, 0.9275], ["O", 0.859, 0.2733, 0.8726], ["O", 0.561, 0.1276, 0.8622], ["B", 0.2223, 0.8771, 0.9401], ["O", 0.9456, 0.6628, 0.9123], ["Nb", 0.9012, 0.6207, 0.8735], ["B", 0.6595, 0.0925, 0.9504], ["B", 0.6967, 0.0735, 0.7648], ["O", 0.6014, 0.3397, 0.7826], ["O", 0.7924, 0.1492, 0.9639], ["O", 0.4671, 0.4845, 0.6043], ["Nb", 0.0152, 0.7354, 0.7962], ["B", 0.4046, 0.8122, 0.617], ["O", 0.7644, 0.7792, 0.7398], ["B", 0.9355, 0.0114, 0.6314], ["O", 0.1309, 0.4575, 0.8241], ["O", 0.5298, 0.0191, 0.9652], ["O", 0.3501, 0.484, 0.6461], ["O", 0.9736, 0.0653, 0.7518]]}, "structure_after_r2scan": {"lattice_angstrom": [[9.228, 5.328, 0.0], [-9.228, 5.328, 0.0], [0.0, 0.0, 47.917]], "sites_fractional": [["Si", 0.9991, 0.5069, 0.5712], ["Si", 0.1689, 0.8377, 0.5739], ["Si", 0.9994, 0.0025, 0.5724], ["Si", 0.1721, 0.3379, 0.5725], ["Si", 0.334, 0.6677, 0.5688], ["Si", 0.3329, 0.1639, 0.5728], ["Si", 0.4956, 0.4963, 0.5712], ["Si", 0.6644, 0.8289, 0.5714], ["Si", 0.4962, 0.9901, 0.5711], ["Si", 0.6693, 0.3281, 0.5721], ["Si", 0.8332, 0.6638, 0.5707], ["Si", 0.8291, 0.1659, 0.5721], ["C", 0.1667, 0.67, 0.5587], ["C", 0.3339, 0.9994, 0.559], ["C", 0.1673, 0.168, 0.5595], ["C", 0.3331, 0.5006, 0.5573], ["C", 0.5022, 0.831, 0.5569], ["C", 0.5016, 0.3311, 0.5602], ["C", 0.6657, 0.6634, 0.5592], ["C", 0.8318, 0.9999, 0.5597], ["C", 0.6624, 0.1606, 0.5586], ["C", 0.8304, 0.497, 0.5576], ["C", 0.0004, 0.8349, 0.5598], ["C", 0.0006, 0.3354, 0.5609], ["Si", 0.1663, 0.6678, 0.5193], ["Si", 0.3332, 0.9997, 0.5196], ["Si", 0.1669, 0.167, 0.5198], ["Si", 0.3331, 0.4999, 0.5187], ["Si", 0.5009, 0.8333, 0.5185], ["Si", 0.5006, 0.3326, 0.5199], ["Si", 0.6662, 0.6658, 0.5194], ["Si", 0.8328, 0.0001, 0.5197], ["Si", 0.6653, 0.1652, 0.5193], ["Si", 0.8324, 0.4991, 0.5189], ["Si", 0.0008, 0.834, 0.5198], ["Si", 0.0004, 0.3338, 0.52], ["C", 0.1667, 0.5, 0.5063], ["C", 0.3333, 0.8333, 0.5063], ["C", 0.1667, 1.0, 0.5063], ["C", 0.3333, 0.3333, 0.5063], ["C", 0.5, 0.6667, 0.5063], ["C", 0.5, 0.1667, 0.5063], ["C", 0.6667, 0.5, 0.5063], ["C", 0.8333, 0.8333, 0.5063], ["C", 0.6667, 1.0, 0.5063], ["C", 0.8333, 0.3333, 0.5063], ["C", 0.0, 0.6667, 0.5063], ["C", 0.0, 0.1667, 0.5063], ["Si", 0.1667, 0.5, 0.4668], ["Si", 0.3333, 0.8333, 0.4668], ["Si", 0.1667, 1.0, 0.4668], ["Si", 0.3333, 0.3333, 0.4668], ["Si", 0.5, 0.6667, 0.4668], ["Si", 0.5, 0.1667, 0.4668], ["Si", 0.6667, 0.5, 0.4668], ["Si", 0.8333, 0.8333, 0.4668], ["Si", 0.6667, 1.0, 0.4668], ["Si", 0.8333, 0.3333, 0.4668], ["Si", 0.0, 0.6667, 0.4668], ["Si", 0.0, 0.1667, 0.4668], ["C", 0.1667, 0.6667, 0.4537], ["C", 0.3333, 0.0, 0.4537], ["C", 0.1667, 0.1667, 0.4537], ["C", 0.3333, 0.5, 0.4537], ["C", 0.5, 0.8333, 0.4537], ["C", 0.5, 0.3333, 0.4537], ["C", 0.6667, 0.6667, 0.4537], ["C", 0.8333, 0.0, 0.4537], ["C", 0.6667, 0.1667, 0.4537], ["C", 0.8333, 0.5, 0.4537], ["C", 0.0, 0.8333, 0.4537], ["C", 0.0, 0.3333, 0.4537], ["Si", 0.1667, 0.6667, 0.4143], ["Si", 0.3333, 0.0, 0.4143], ["Si", 0.1667, 0.1667, 0.4143], ["Si", 0.3333, 0.5, 0.4143], ["Si", 0.5, 0.8333, 0.4143], ["Si", 0.5, 0.3333, 0.4143], ["Si", 0.6667, 0.6667, 0.4143], ["Si", 0.8333, 0.0, 0.4143], ["Si", 0.6667, 0.1667, 0.4143], ["Si", 0.8333, 0.5, 0.4143], ["Si", 0.0, 0.8333, 0.4143], ["Si", 0.0, 0.3333, 0.4143], ["C", 1.0, 0.5, 0.4012], ["C", 0.1667, 0.8333, 0.4012], ["C", 0.0, 0.0, 0.4012], ["C", 0.1667, 0.3333, 0.4012], ["C", 0.3333, 0.6667, 0.4012], ["C", 0.3333, 0.1667, 0.4012], ["C", 0.5, 0.5, 0.4012], ["C", 0.6667, 0.8333, 0.4012], ["C", 0.5, 1.0, 0.4012], ["C", 0.6667, 0.3333, 0.4012], ["C", 0.8333, 0.6667, 0.4012], ["C", 0.8333, 0.1667, 0.4012], ["Si", 1.0, 0.5, 0.3617], ["Si", 0.1667, 0.8333, 0.3617], ["Si", 0.0, 0.0, 0.3617], ["Si", 0.1667, 0.3333, 0.3617], ["Si", 0.3333, 0.6667, 0.3617], ["Si", 0.3333, 0.1667, 0.3617], ["Si", 0.5, 0.5, 0.3617], ["Si", 0.6667, 0.8333, 0.3617], ["Si", 0.5, 1.0, 0.3617], ["Si", 0.6667, 0.3333, 0.3617], ["Si", 0.8333, 0.6667, 0.3617], ["Si", 0.8333, 0.1667, 0.3617], ["C", 0.1667, 0.6667, 0.3486], ["C", 0.3333, 0.0, 0.3486], ["C", 0.1667, 0.1667, 0.3486], ["C", 0.3333, 0.5, 0.3486], ["C", 0.5, 0.8333, 0.3486], ["C", 0.5, 0.3333, 0.3486], ["C", 0.6667, 0.6667, 0.3486], ["C", 0.8333, 0.0, 0.3486], ["C", 0.6667, 0.1667, 0.3486], ["C", 0.8333, 0.5, 0.3486], ["C", 0.0, 0.8333, 0.3486], ["C", 0.0, 0.3333, 0.3486], ["H", 0.1667, 0.6667, 0.3262], ["H", 0.3333, 0.0, 0.3262], ["H", 0.1667, 0.1667, 0.3262], ["H", 0.3333, 0.5, 0.3262], ["H", 0.5, 0.8333, 0.3262], ["H", 0.5, 0.3333, 0.3262], ["H", 0.6667, 0.6667, 0.3262], ["H", 0.8333, 0.0, 0.3262], ["H", 0.6667, 0.1667, 0.3262], ["H", 0.8333, 0.5, 0.3262], ["H", 0.0, 0.8333, 0.3262], ["H", 0.0, 0.3333, 0.3262], ["Si", 0.9991, 0.5028, 0.0005], ["Si", 0.1674, 0.833, 0.0005], ["Si", 0.0008, 0.9994, 0.0001], ["Si", 0.1672, 0.3273, 0.9983], ["Si", 0.3305, 0.6678, 0.0002], ["Si", 0.3366, 0.1687, 0.0016], ["Si", 0.4991, 0.5025, 0.0001], ["Si", 0.6657, 0.8297, 0.0001], ["Si", 0.5054, 0.0033, 0.0002], ["Si", 0.6696, 0.3385, 0.0005], ["Si", 0.8315, 0.6668, 0.0006], ["Si", 0.8264, 0.1639, 0.9988], ["C", 0.1659, 0.6668, 0.0138], ["C", 0.3362, 0.0003, 0.0128], ["C", 0.167, 0.1646, 0.0139], ["C", 0.33, 0.4991, 0.0122], ["C", 0.5004, 0.8335, 0.0127], ["C", 0.5014, 0.3366, 0.0131], ["C", 0.6659, 0.6664, 0.0138], ["C", 0.8327, 0.9997, 0.012], ["C", 0.6671, 0.1698, 0.0137], ["C", 0.8345, 0.5026, 0.0143], ["C", 0.0001, 0.8333, 0.0129], ["C", 0.9989, 0.3314, 0.0106], ["Si", 0.1662, 0.6664, 0.0527], ["Si", 0.334, 0.9999, 0.0524], ["Si", 0.1665, 0.1663, 0.0527], ["Si", 0.3322, 0.4994, 0.052], ["Si", 0.5001, 0.8332, 0.0523], ["Si", 0.5005, 0.3343, 0.0525], ["Si", 0.6664, 0.6664, 0.0527], ["Si", 0.8332, 0.9999, 0.052], ["Si", 0.6669, 0.1675, 0.0526], ["Si", 0.8335, 0.5005, 0.0529], ["Si", 0.9998, 0.8331, 0.0524], ["Si", 0.9997, 0.3326, 0.0515], ["C", 0.1667, 0.5, 0.0656], ["C", 0.3333, 0.8333, 0.0656], ["C", 0.1667, 1.0, 0.0656], ["C", 0.3333, 0.3333, 0.0656], ["C", 0.5, 0.6667, 0.0656], ["C", 0.5, 0.1667, 0.0656], ["C", 0.6667, 0.5, 0.0656], ["C", 0.8333, 0.8333, 0.0656], ["C", 0.6667, 1.0, 0.0656], ["C", 0.8333, 0.3333, 0.0656], ["C", 0.0, 0.6667, 0.0656], ["C", 0.0, 0.1667, 0.0656], ["Si", 0.1667, 0.5, 0.1051], ["Si", 0.3333, 0.8333, 0.1051], ["Si", 0.1667, 1.0, 0.1051], ["Si", 0.3333, 0.3333, 0.1051], ["Si", 0.5, 0.6667, 0.1051], ["Si", 0.5, 0.1667, 0.1051], ["Si", 0.6667, 0.5, 0.1051], ["Si", 0.8333, 0.8333, 0.1051], ["Si", 0.6667, 1.0, 0.1051], ["Si", 0.8333, 0.3333, 0.1051], ["Si", 0.0, 0.6667, 0.1051], ["Si", 0.0, 0.1667, 0.1051], ["C", 0.1667, 0.6667, 0.1183], ["C", 0.3333, 0.0, 0.1183], ["C", 0.1667, 0.1667, 0.1183], ["C", 0.3333, 0.5, 0.1183], ["C", 0.5, 0.8333, 0.1183], ["C", 0.5, 0.3333, 0.1183], ["C", 0.6667, 0.6667, 0.1183], ["C", 0.8333, 0.0, 0.1183], ["C", 0.6667, 0.1667, 0.1183], ["C", 0.8333, 0.5, 0.1183], ["C", 0.0, 0.8333, 0.1183], ["C", 0.0, 0.3333, 0.1183], ["Si", 0.1667, 0.6667, 0.1576], ["Si", 0.3333, 0.0, 0.1576], ["Si", 0.1667, 0.1667, 0.1576], ["Si", 0.3333, 0.5, 0.1576], ["Si", 0.5, 0.8333, 0.1576], ["Si", 0.5, 0.3333, 0.1576], ["Si", 0.6667, 0.6667, 0.1576], ["Si", 0.8333, 0.0, 0.1576], ["Si", 0.6667, 0.1667, 0.1576], ["Si", 0.8333, 0.5, 0.1576], ["Si", 0.0, 0.8333, 0.1576], ["Si", 0.0, 0.3333, 0.1576], ["C", 1.0, 0.5, 0.1707], ["C", 0.1667, 0.8333, 0.1707], ["C", 0.0, 0.0, 0.1707], ["C", 0.1667, 0.3333, 0.1707], ["C", 0.3333, 0.6667, 0.1707], ["C", 0.3333, 0.1667, 0.1707], ["C", 0.5, 0.5, 0.1707], ["C", 0.6667, 0.8333, 0.1707], ["C", 0.5, 1.0, 0.1707], ["C", 0.6667, 0.3333, 0.1707], ["C", 0.8333, 0.6667, 0.1707], ["C", 0.8333, 0.1667, 0.1707], ["Si", 1.0, 0.5, 0.2102], ["Si", 0.1667, 0.8333, 0.2102], ["Si", 0.0, 0.0, 0.2102], ["Si", 0.1667, 0.3333, 0.2102], ["Si", 0.3333, 0.6667, 0.2102], ["Si", 0.3333, 0.1667, 0.2102], ["Si", 0.5, 0.5, 0.2102], ["Si", 0.6667, 0.8333, 0.2102], ["Si", 0.5, 1.0, 0.2102], ["Si", 0.6667, 0.3333, 0.2102], ["Si", 0.8333, 0.6667, 0.2102], ["Si", 0.8333, 0.1667, 0.2102], ["C", 0.1667, 0.6667, 0.2233], ["C", 0.3333, 0.0, 0.2233], ["C", 0.1667, 0.1667, 0.2233], ["C", 0.3333, 0.5, 0.2233], ["C", 0.5, 0.8333, 0.2233], ["C", 0.5, 0.3333, 0.2233], ["C", 0.6667, 0.6667, 0.2233], ["C", 0.8333, 0.0, 0.2233], ["C", 0.6667, 0.1667, 0.2233], ["C", 0.8333, 0.5, 0.2233], ["C", 0.0, 0.8333, 0.2233], ["C", 0.0, 0.3333, 0.2233], ["H", 0.1667, 0.6667, 0.2457], ["H", 0.3333, 0.0, 0.2457], ["H", 0.1667, 0.1667, 0.2457], ["H", 0.3333, 0.5, 0.2457], ["H", 0.5, 0.8333, 0.2457], ["H", 0.5, 0.3333, 0.2457], ["H", 0.6667, 0.6667, 0.2457], ["H", 0.8333, 0.0, 0.2457], ["H", 0.6667, 0.1667, 0.2457], ["H", 0.8333, 0.5, 0.2457], ["H", 0.0, 0.8333, 0.2457], ["H", 0.0, 0.3333, 0.2457], ["B", 0.6939, 0.7849, 0.6304], ["Nb", 0.2266, 0.6943, 0.6679], ["O", 0.3, 0.671, 0.7022], ["O", 0.4719, 0.603, 0.6874], ["B", 0.6512, 0.2542, 0.769], ["B", 0.381, 0.6044, 0.7071], ["O", 0.8337, 0.4444, 0.7074], ["O", 0.6615, 0.8138, 0.9656], ["O", 0.001, 0.0185, 0.6064], ["O", 0.3433, 0.6838, 0.6029], ["Nb", 0.1799, 0.1314, 0.9447], ["O", 0.9874, 0.1215, 0.6499], ["O", 0.1705, 0.8312, 0.967], ["O", 0.5326, 0.4452, 0.7335], ["O", 0.0627, 0.5085, 0.6624], ["O", 0.1942, 0.2255, 0.9102], ["O", 0.8811, 0.5557, 0.6458], ["O", 0.0865, 0.5713, 0.7889], ["O", 0.1725, 0.2952, 0.965], ["Nb", 0.7366, 0.5273, 0.7305], ["O", 0.4921, 0.2198, 0.8287], ["O", 0.3728, 0.5468, 0.7327], ["O", 0.8137, 0.1733, 0.6064], ["O", 0.6045, 0.6706, 0.6464], ["B", 0.2281, 0.9938, 0.7969], ["O", 0.3958, 0.7917, 0.6455], ["O", 0.8369, 0.6516, 0.605], ["Nb", 0.7596, 0.8487, 0.777], ["B", 0.8167, 0.8302, 0.8868], ["B", 0.5408, 0.3988, 0.9105], ["B", 0.473, 0.2077, 0.801], ["O", 0.4314, 0.433, 0.9051], ["O", 0.3194, 0.009, 0.8539], ["B", 0.1685, 0.5261, 0.8037], ["O", 0.5374, 0.2754, 0.9033], ["B", 0.1963, 0.0119, 0.8467], ["O", 0.8816, 0.9757, 0.8809], ["B", 0.4455, 0.4889, 0.7466], ["O", 0.8214, 0.6611, 0.9664], ["O", 0.6547, 0.5123, 0.924], ["O", 0.1872, 0.0996, 0.6638], ["O", 0.7874, 0.6666, 0.7004], ["O", 0.6512, 0.0873, 0.9226], ["Nb", 0.5959, 0.6685, 0.9377], ["Nb", 0.2658, 0.0179, 0.638], ["O", 0.4433, 0.6969, 0.9253], ["O", 0.0537, 0.5424, 0.8684], ["O", 0.7829, 0.0182, 0.7954], ["O", 0.9685, 0.6652, 0.8297], ["B", 0.7779, 0.2663, 0.6197], ["O", 0.2037, 0.9763, 0.9284], ["O", 0.7832, 0.8939, 0.7025], ["O", 0.326, 0.1528, 0.6068], ["O", 0.1572, 0.8632, 0.7833], ["O", 0.697, 0.3184, 0.6063], ["B", 0.7635, 0.7673, 0.7133], ["B", 0.0788, 0.1265, 0.6705], ["O", 0.0529, 0.1505, 0.6976], ["B", 0.2842, 0.3616, 0.8998], ["O", 0.0506, 0.1831, 0.8551], ["O", 0.5678, 0.7228, 0.7892], ["O", 0.3398, 0.1738, 0.9671], ["B", 0.3395, 0.4451, 0.6187], ["B", 0.4592, 0.1119, 0.8487], ["O", 0.818, 0.3661, 0.9199], ["O", 0.3605, 0.0943, 0.7872], ["O", 0.6818, 0.1597, 0.7815], ["B", 0.4327, 0.5996, 0.7882], ["O", 0.6948, 0.3057, 0.7421], ["B", 0.4766, 0.5884, 0.6591], ["O", 0.1714, 0.8249, 0.667], ["B", 0.8066, 0.326, 0.7229], ["B", 0.3511, 0.7294, 0.9401], ["O", 0.9859, 0.536, 0.6047], ["B", 0.9234, 0.4558, 0.6525], ["Nb", 0.8906, 0.0717, 0.7222], ["O", 0.7026, 0.992, 0.7497], ["O", 0.1632, 0.0171, 0.8192], ["Nb", 0.841, 0.513, 0.9436], ["O", 0.8366, 0.3131, 0.6458], ["O", 0.8708, 0.7889, 0.7933], ["O", 0.5023, 0.5213, 0.9661], ["O", 0.226, 0.4281, 0.8847], ["O", 0.7569, 0.4312, 0.8704], ["O", 0.8702, 0.2459, 0.7224], ["O", 0.012, 0.0043, 0.9655], ["B", 0.0097, 0.0534, 0.8669], ["O", 0.6501, 0.8138, 0.6054], ["O", 0.48, 0.9486, 0.6051], ["Nb", 0.0582, 0.3679, 0.8616], ["O", 0.2053, 0.3653, 0.6065], ["O", 0.4285, 0.4817, 0.7748], ["O", 0.7288, 0.7833, 0.9098], ["O", 0.4311, 0.0715, 0.6519], ["O", 0.3205, 0.6764, 0.9666], ["O", 0.1808, 0.854, 0.608], ["Nb", 0.6902, 0.2242, 0.8936], ["B", 0.9001, 0.5837, 0.6182], ["O", 0.6865, 0.3562, 0.9669], ["O", 0.8336, 0.7361, 0.8703], ["O", 0.9891, 0.518, 0.9665], ["O", 0.8538, 0.5823, 0.7613], ["O", 0.1029, 0.9986, 0.8667], ["O", 0.316, 0.5988, 0.7989], ["O", 0.8252, 0.8803, 0.6409], ["O", 0.2957, 0.8082, 0.928], ["O", 0.866, 0.2556, 0.8748], ["O", 0.568, 0.1118, 0.8627], ["B", 0.2245, 0.8718, 0.9406], ["O", 0.9476, 0.6449, 0.9122], ["Nb", 0.9111, 0.6049, 0.8737], ["B", 0.6592, 0.0842, 0.9513], ["B", 0.7223, 0.0615, 0.7749], ["O", 0.5788, 0.3075, 0.7831], ["O", 0.7914, 0.1435, 0.9648], ["O", 0.4662, 0.4829, 0.6049], ["Nb", 0.994, 0.6847, 0.7933], ["B", 0.4113, 0.8131, 0.617], ["O", 0.7234, 0.7301, 0.7411], ["B", 0.9347, 0.009, 0.6313], ["O", 0.1072, 0.4192, 0.8227], ["O", 0.5295, 0.0142, 0.9659], ["O", 0.3497, 0.487, 0.6463], ["O", 0.952, 0.0145, 0.7514]]}, "definitions": "The barrier for holes is the channel's valence edge less the insulator's, and that for electrons is the insulator's conduction edge less the channel's. By our own rule, the glass's valence edge passes over one filled level for every 20 anions, which in oxides usually puts it 0.2 to 0.7 eV under the highest, and with nitrogen can put it further. Its conduction edge passes over up to as many empty levels that are spread over fewer than ten atoms.", "run_times": ["r²SCAN and HSE06 on the channel's crystal (8 atoms): 8 s on 16 vCPUs (Intel Xeon).", "melt, quench and vibrations of the glass with PET-MAD, 6 runs (112 atoms): 1,916 to 3,108 s each on 4 vCPUs (AMD EPYC).", "r²SCAN relaxation of the glass in the DFT code, 6 runs (112 atoms): 292 to 1,281 s each on 16 vCPUs (AMD EPYC, Intel Xeon).", "levels of the glass in the DFT code, once with HSE06 and twice with dielectric-dependent PBE0, 6 runs (112 atoms): 316 to 474 s each on 16 vCPUs (AMD EPYC, Intel Xeon).", "melt and quench of the insulator on the channel with PET-MAD, 10 runs (292 atoms): 987 to 1,894 s each on 16 vCPUs (AMD EPYC, Intel Xeon).", "r²SCAN relaxation of the stack in the DFT code, 10 runs (388 atoms): 258 to 511 s each on 16 vCPUs (AMD EPYC, Intel Xeon)."]}